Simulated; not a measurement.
{"formula": "Cu2MgBr4", "space_group": "I-42m", "property": "band gap", "method": {"name": "HSE06, without phonons or spin–orbit coupling, but for the values that name the coupling", "program": "dft", "known_error": "In our tests on 80 compounds of Cu or Ag, HSE06 missed the measured gap by 0.35 eV on average, and was usually too narrow."}, "notes": ["The remaining notes are on the crystal's structure and ground state.", "r²SCAN binds monovalent Cu in halides too weakly against divalent Cu and the metal, by 0.3 to 0.5 eV for each Cu atom in our tests against measurement. So it makes the real CuCl, CuBr and CuI unstable, and halides with less Cu too stable."], "values": {"band_gap_eV": 3.18, "gap_type": "direct", "valence_top_at": "Γ", "conduction_bottom_at": "Γ", "least_direct_gap_eV": 3.18, "band_gap_with_spin_orbit_eV": 3.17}, "structure": {"cell": {"a": 5.642, "c": 11.125}, "sites": [["Cu", "4d", 0, 0.5, 0.25], ["Mg", "2a", 0, 0, 0], ["Br", "8i", 0.2375, 0.2375, 0.3762]], "relaxed_in": "r²SCAN+rVV10", "starting_structure": "a calculated one, made by putting other elements into a structure from the Materials Project or the Crystallography Open Database and relaxing it with the learned potential PET-OMat"}, "ground_state": {"method": "r²SCAN+rVV10", "program": "dft", "energy_above_hull_meV_per_atom": 76, "band_gap_eV": 1.88, "magnetic_order": "none"}, "notes_on_the_results": {"notes": ["The gap with spin–orbit coupling is HSE06's, less the 0.01 eV that the coupling takes from the gap in r²SCAN on this structure."]}, "run_times": {"this_property": ["HSE06 single point with band energies (7 atoms, 75 k-points, bands at 4 k-points): 26 s on 16 vCPUs (AMD EPYC).", "r²SCAN single point, 2 runs (7 atoms): 6 s (75 k-points) and 19 s (245 k-points) on 4 vCPUs.", "r²SCAN single point with band energies, 2 runs (7 atoms, 75 k-points): 11 s (bands at 3 k-points) and 19 s (bands at 38 k-points) on 4 vCPUs (Intel Xeon).", "r²SCAN+SOC single point with band energies (7 atoms, 75 k-points, with a search for the band edges over many further k-points): 39 s on 16 vCPUs (Intel Xeon).", "Together these used 21 vCPU-minutes.", "Of these, the runs added for a study of the band edges with spin–orbit coupling (methods run: r²SCAN, r²SCAN+SOC) used 14 vCPU-minutes.", "A calculation may also rest on runs that weren't added for it."]}}